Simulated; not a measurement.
{"formula": "KH3Se2O6", "space_group": "Pbcn", "property": "relaxed structure and ground state", "method": {"name": "AM05", "program": "VASP 6.6.1", "in_general": "The crystal is relaxed with density functional theory in VASP, a plane-wave PAW code, using AM05, a GGA functional, with spin. DFT starts from a learned potential's guess (PET-MAD or PET-OMat) where that lies near the starting structure, and from the starting structure too where the guess goes far. A few collinear magnetic orders are tried wherever a moment survives, and the relaxation keeps the starting symmetry unless such an order lowers it. All this is at 0 K, for perfectly ordered crystals, without zero-point energy, spin–orbit coupling, a Hubbard U or long-range dispersion forces. VASP gives the energies, forces and stresses, and our own optimiser moves the atoms and the cell, with the stress corrected for the finite cutoff.", "caveats": ["In the real crystal, the H of each of the shortest hydrogen bonds lies in one of two places at random. Here it lies midway between them."]}, "values": {"volume_Å3_per_atom": 14.62, "density_g_per_cm3": 2.8, "band_gap_eV": 4.83, "least_direct_gap_eV": 4.83, "magnetic_order": "none"}, "structure": {"cell": {"a": 16.523, "b": 6.534, "c": 6.501}, "sites": [["K", "4c", 0, 0.1991, 0.25], ["H", "4c", 0, 0.6296, 0.25], ["H", "8d", 0.1615, 0.0529, 0.5275], ["Se", "8d", 0.1464, 0.2937, 0.7898], ["O", "8d", 0.0631, 0.3833, 0.6548], ["O", "8d", 0.1047, 0.102, 0.9274], ["O", "8d", 0.1981, 0.1661, 0.5913]], "relaxed_in": "AM05", "starting_structure": "a calculated one from the Materials Project", "before_relaxation": {"space_group": "Pbcn", "cell": {"a": 16.252, "b": 6.403, "c": 6.478}, "sites": [["K", "4c", 0, 0.1886, 0.25], ["H", "4c", 0, 0.6233, 0.25], ["H", "8d", 0.172, 0.0585, 0.531], ["Se", "8d", 0.1502, 0.308, 0.7908], ["O", "8d", 0.0634, 0.3866, 0.6491], ["O", "8d", 0.1112, 0.1091, 0.9328], ["O", "8d", 0.2069, 0.1785, 0.5914]]}}, "notes_on_the_results": {"notes": ["Relaxed KH₃Se₂O₆: space group Pbcn, 48 atoms in the primitive cell, 14.62 Å³ per atom, 2.80 g/cm³", "Neighbours: K has 8 O at 2.79 to 3.08 Å. H1 has 2 O at 1.22 Å (172° apart). H2 has 1 O at 1.04 Å, and faces 1 O at 1.53 Å (O–H···O 176°). Se has 3 O (1 at 1.69, 1 at 1.73 and 1 at 1.76 Å) [SeO₃ trigonal pyramid]. O1 has 1 H at 1.22 Å, 1 Se at 1.73 Å and 2 K at 2.99 and 3.08 Å. O2 has 1 H at 1.53 Å on another atom, 1 Se at 1.69 Å and 2 K at 2.79 and 2.86 Å. O3 has 1 H at 1.04 Å and 1 Se at 1.76 Å.", "The strongest bonds, judged by their lengths, form layers, and the shortest contact between those is Se–O at 3.24 Å.", "Elemental O couldn't be calculated in AM05, so there is no formation energy.", "Magnetism: no moments survive from a start with parallel spins.", "Band gap (AM05): 4.83 eV, direct, at Γ."]}, "run_times": {"this_calculation": ["The learned potential PET-MAD, first guess at the structure, which DFT may not use (48 atoms): 16 s on 4 vCPUs (AMD EPYC).", "VASP, AM05 single point (48 atoms, 8 k-points, spin-polarised, light settings): 66 min on 32 vCPUs (Intel Xeon).", "The learned potential PET-OMat, finite-difference Hessian to precondition DFT's relaxation, 2 runs (48 atoms): 13 to 20 s each on 4 vCPUs (AMD EPYC).", "VASP, AM05 relaxation, 2 runs (48 atoms): 22 min (8 k-points, 9 steps) and 25 min (32 k-points, 5 steps) on 32 vCPUs.", "VASP, AM05 single point with band energies (48 atoms, 18 k-points, bands at 59 k-points): 16 min on 32 vCPUs (AMD EPYC).", "Together these used 69 vCPU-hours."]}}